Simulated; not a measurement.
{"formula": "SrAgAl6", "space_group": "P4/mmm", "property": "surface energy and work function", "of": {"face": "(1 0 2)", "termination": "Al, with Al at 0.45 Å and Al at 0.56 Å beneath it as cut"}, "method": {"name": "r²SCAN on a slab", "program": "dft", "known_error": "In our r²SCAN tests, work functions were 0.2 eV too low on average and up to 0.7 (37 faces of 16 crystals), and five elements' mean surface energies within 21% of measurement; compounds' are untested."}, "notes": ["The surface stress is rough: in our test on one face of a metal, it went from 0.8 to 1.9 N/m with the mesh and the thickness.", "The cut breaks 18.5 Sr–Al (3.38 to 3.56 Å), 14.8 Al–Al (2.59 to 3.13 Å) and 3.7 Ag–Al (2.64 Å) bonds per nm², for the two new faces together.", "The slab is bare and stoichiometric. A learned potential (PET-OMat) chose its cut and starting positions, from which r²SCAN relaxed it. A reconstruction may have been missed, and no other thickness was tried."], "structure": {"cell": {"a": 4.421, "c": 8.461}, "sites": [["Sr", "1a", 0, 0, 0], ["Ag", "1b", 0, 0, 0.5], ["Al", "2h", 0.5, 0.5, 0.153], ["Al", "4i", 0, 0.5, 0.3294]], "relaxed_in": "r²SCAN", "starting_structure": "a calculated one from the Alexandria database", "slab": {"atoms": 32, "thickness_A": 12.2, "surface_cell": {"a": 4.42, "b": 12.24, "gamma": 90.0}}}, "values": {"surface_energy_J_per_m2": 0.95, "work_function_eV": 4.2, "tensile_surface_stress_averaged_over_directions_N_per_m": 0.6, "outer_atoms_move_out_from_slab_middle_A": {"Al": -0.47}}, "ground_state": {"method": "r²SCAN", "program": "dft", "energy_above_hull_meV_per_atom": 23, "magnetic_order": "none"}, "run_times": {"this_property": ["The learned potential PET-OMat, first guess at the structure, which DFT may not use (8 atoms): 7 s on 4 vCPUs (AMD EPYC).", "The learned potential PET-OMat, screening and relaxations of candidate slabs, 3 runs (at most 112 atoms): from 26 s (1 face) to 6.0 min (12 faces) on 16 vCPUs, summing to 7.0 min.", "r²SCAN relaxation in a fixed cell, 4 runs (cell with vacuum): from 19 s (16 atoms, 81 k-points, 4 steps) to 50 s (32 atoms, 45 k-points, 4 steps) on 16 vCPUs (Intel Xeon), summing to 2.2 min.", "r²SCAN single point, 5 runs: from 15 s (16 atoms, 728 k-points) to 52 s (32 atoms, 91 k-points, cell with vacuum) on 16 vCPUs (Intel Xeon), summing to 2.6 min.", "r²SCAN single point, 3 runs (8 atoms): from 14 s (1,352 k-points) to 31 s (1,430 k-points) on 4 vCPUs (Intel Xeon), summing to 65 s.", "Together these used 3.2 vCPU-hours.", "These runs were for 4 cuts of its faces together."]}}